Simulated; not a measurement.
{"formula": "AgRhIrO6", "space_group": "P-31c", "property": "Mössbauer parameters", "of": {"nucleus": "193Ir"}, "method": {"name": "r²SCAN", "program": "dft", "known_error": "These runs use the DFT code's usual PAW data, as the ground state did."}, "notes": ["The hyperfine field rests on the calculated magnetic order, leaves out its orbital and dipolar parts, which can be as large, and isn't given as a value. It has hardly been tested at this nucleus, and may be several times off.", "Spin–orbit coupling is left out, which can move the gradients at and beside Ir. In our tests it moved some heavy elements' by next to nothing, and Bi's in Bi₂Se₃ by over half.", "The gradients are those of the magnetic state, whose order, uneven filling of the orbitals or slight distortion can give a site a gradient or an asymmetry that the structure's symmetry forbids.", "The gradient at Ir depends on how its open d shell is filled, which spin–orbit coupling, left out here, can change. In our tests on four salts of Fe with nearly degenerate d orbitals, the splittings were mostly 1.6 to 3 times too large.", "The remaining notes are on the crystal's structure and ground state.", "Without a U, r²SCAN can turn an insulating oxide or halide with moments into a metal.", "The magnetic orders were compared without spin–orbit coupling, which is strong on Rh and Ir, and can change which is lowest.", "r²SCAN can give a metal moments that are too large, or that the real one lacks, and can choose the wrong order."], "caution": "The crystal's structure or ground state is in some doubt; see the notes after the results.", "values": {"sites": {"Ir": {"isomer_shift_mm_per_s": 0.6, "quadrupole_splitting_mm_per_s": 0.69, "Vzz_1e21_V_per_m2": 4.4, "asymmetry": 0.29, "Vzz_axis": "at 62° to its shortest bond (to O)", "contact_hyperfine_field_T": null}}}, "structure": {"cell": {"a": 5.181, "c": 9.126}, "sites": [["Ag", "2b", 0, 0, 0], ["Rh", "2c", "1/3", "2/3", 0.25], ["Ir", "2d", "2/3", "1/3", 0.25], ["O", "12i", 0.005, 0.375, 0.635]], "relaxed_in": "r²SCAN", "starting_structure": "a calculated one from the Alexandria database"}, "ground_state": {"method": "r²SCAN", "program": "dft", "energy_above_hull_meV_per_atom": 83, "magnetic_order": "antiferromagnetic"}, "notes_on_the_results": {"notes": ["The parameters are for atoms at rest. Velocities are for the γ ray of 73 keV. The splitting has the sign of eQVzz, for the ground level's tabulated quadrupole moment Q of +751 mb (Stone, IAEA, INDC(NDS)-0833, 2021).", "At Ir the calculation gives a contact hyperfine field of size 35.1 T.", "By Löwdin's projections in the DFT code, Ir's d orbitals hold 6.67 electrons, and dxy + dx²−y² − (dxz + dyz)/2 − dz² is −0.03, with z along the axis of Vzz. These counts move charge from anions to cations, so they compare only between sites with like neighbours, and to about 0.03 electron. A positive imbalance makes Vzz more positive, but uneven p orbitals, which aren't counted, often outweigh it.", "The isomer shift is against Ir metal, from the density at the nucleus by a straight line that is fitted to the measured shifts of 7 sites. So few sites make the known error itself unsure, and five of them are complex ions, which we calculated in salts of our own choice.", "The remaining notes are on the crystal's structure and ground state.", "In its magnetic order, a distortion strains the crystal by up to 1.2% and shifts atoms by up to 0.04 Å, which is averaged out in the structure that is given."]}, "run_times": {"this_property": ["r²SCAN single point with electric field gradients (36 atoms, 224 k-points, spin-polarised): 3.0 min on 16 vCPUs (Intel Xeon).", "r²SCAN single point with electric field gradients on a coarser k-mesh as a check (36 atoms, 128 k-points, spin-polarised): 2.7 min on 16 vCPUs (Intel Xeon).", "r²SCAN single point (36 atoms, 300 k-points, spin-polarised): 94 s on 16 vCPUs (AMD EPYC).", "Together these used 2.0 vCPU-hours."]}}